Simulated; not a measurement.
{"material": "amorphous Bi₆₅Ta₂₂W₁₃ oxide", "family": "optical oxide films and glasses", "design": {"base": "Bi", "second": "Ta", "second_percent": 22, "third": "W", "third_percent": 13, "fourth": null, "fourth_percent": 0}, "nominal_atomic_percent": {"Bi": 22.3, "O": 65.69, "Ta": 7.55, "W": 4.46}, "method": "One cell of this glass, which learned potentials quenched from the melt and DFT then relaxed. One cell's values scatter about the glass's. Springs kept the hot anions from pairing. So fast a quench leaves more disorder than a real glass has, and the composition may really crystallise or unmix. VASP then calculated the cells in r²SCAN+rVV10 at one k-point, without spin. A cell counts as relaxed if no force is over 0.15 eV/Å. A learned potential proposes how the ions follow a strain or a field, and directions in which it slides are pinned. That can leave one cell's modulus a fifth too high. The moduli are Voigt's averages, an upper bound. Neighbours are counted within 1.32 times the cation's usual distance to its three nearest anions, and their means are over the cations. The mean bond length averages each kind of bond's median. The formation energy is from the elements' crystals and molecules, whose runs had their own cutoff and k-meshes, with no correction. The electrons' responses are plain r²SCAN's. ε∞ and the Born charges are from our DFT code, by perturbation theory on a 3×3×3 mesh, and the ions' part of κ from its r²SCAN+rVV10 forces at one k-point. For the charges and the ions' part, our DFT code first relaxed each cell's atoms and volume again, in r²SCAN+rVV10. ε∞, the other values and any relaxed structure shown are of the cells as VASP had relaxed them. The spectrum is VASP's, of independent electrons on a 2×2×2 mesh, with the empty bands raised by HSE06's shift. Tauc's line is fitted where α is 30,000 to 200,000 per cm, and no gap is given where it ends well below the cells' lowest transitions. The index is at 633 nm, from our DFT code's ε∞, with that spectrum's dispersion.", "check_against_measurements": {"summary": "Against measurements on dense films and bulk glasses of oxides and oxynitrides, this method's mean error, and its root-mean-square error in a change, were: density 1% low and 5% (45 cases); Young's modulus 18% low and 21% (29 cases); index 1% high and 3% (34 cases); dielectric constant κ 3% low and 37% (76 cases); Tauc gap 13% low and 23% (31 cases, and 1 with no value). Over amorphous materials of all sorts, they were 1% high and 2% for 50 bond lengths, and 1% high and 13% for 53 coordination numbers. No formation energy or thermal conductivity was compared. Those cases had ε∞, the Born charges and the forces from VASP, so the index and κ with our DFT code's haven't been compared with measurements.", "properties": {"density": {"bar": "met", "least_change_taken_as_resolved": "12%"}, "Young's modulus": {"bar": "missed, with an error in a change of 21% (23% among films), against a bar of 11% and 64% for predicting no change", "least_change_taken_as_resolved": "26%"}, "refractive index": {"bar": "missed, with an error in a change of 4.1% among films, against a bar of 3.5% and 19% for predicting no change", "least_change_taken_as_resolved": "7%"}, "dielectric constant κ": {"bar": "missed, with an error in a change of 37% (45% among films), against a bar of 15% and 90% for predicting no change", "least_change_taken_as_resolved": "57%"}, "Tauc gap": {"bar": "missed, with an error in a change of 23%, against a bar of 9% and 39% for predicting no change", "least_change_taken_as_resolved": "26%"}, "mean bond length": {"bar": "missed, with an error in a change of 2.7% among films, against a bar of 2% and 22% for predicting no change", "least_change_taken_as_resolved": "4%"}, "mean coordination number": {"bar": "missed, with an error in a change of 13% (15% among films), against a bar of 10% and 69% for predicting no change", "least_change_taken_as_resolved": "17%"}}}, "atoms_in_the_cell": {"Bi": 23, "O": 67, "Ta": 7, "W": 5}, "density_g_per_cm3": 8.333, "youngs_modulus_gpa": 50.974, "mean_coordination": 5.514, "mean_bond_length_angstrom": 2.17, "formation_energy_ev_per_atom": -1.956, "static_dielectric_constant": 27.115, "refractive_index": 2.284, "tauc_gap_ev": 3.855, "bulk_modulus_gpa": 43.709, "shear_modulus_gpa": 19.521, "electronic_dielectric_constant": 4.906, "hse06_gap_between_levels_at_gamma_ev": 3.654, "failures": [], "structure_from_the_learned_potential": {"cubic_cell_side_angstrom": 11.882, "positions_angstrom": {"Bi": [[6.922, 9.543, 8.217], [6.396, 6.057, 8.362], [6.701, 0.717, 5.867], [3.109, 10.93, 1.111], [6.19, 4.892, 0.154], [1.532, 1.02, 10.368], [4.365, 3.759, 5.74], [11.405, 11.682, 1.724], [2.135, 7.303, 7.475], [10.122, 7.243, 8.647], [7.344, 8.017, 2.918], [5.16, 0.946, 9.943], [3.492, 6.228, 1.48], [5.906, 8.887, 11.512], [7.044, 11.48, 1.829], [10.092, 3.107, 2.775], [1.13, 9.514, 4.155], [3.066, 9.347, 9.923], [11.084, 0.758, 5.169], [2.906, 0.308, 6.781], [0.102, 8.252, 0.266], [9.184, 0.359, 8.484], [0.889, 3.558, 6.663]], "O": [[1.615, 5.937, 5.967], [0.12, 2.226, 1.962], [11.061, 10.609, 4.192], [0.144, 7.976, 7.972], [11.4, 5.622, 4.149], [11.488, 5.327, 9.082], [11.208, 10.385, 6.824], [3.774, 9.854, 3.4], [7.779, 8.432, 9.882], [5.528, 10.771, 0.561], [9.782, 1.204, 3.51], [8.707, 4.262, 11.618], [5.455, 10.082, 9.71], [7.064, 2.03, 11.288], [4.947, 5.785, 9.949], [10.594, 10.11, 0.268], [1.962, 10.221, 7.988], [3.05, 11.287, 10.736], [1.147, 1.474, 6.839], [4.125, 4.321, 0.706], [7.883, 9.342, 0.562], [5.545, 10.744, 5.842], [11.859, 11.796, 9.323], [1.408, 7.455, 3.329], [9.307, 5.24, 6.93], [2.222, 3.668, 10.104], [8.528, 11.215, 10.326], [4.689, 5.28, 7.441], [5.711, 7.895, 7.812], [8.645, 3.66, 4.519], [4.209, 1.567, 0.003], [11.653, 3.546, 11.134], [4.652, 1.652, 6.106], [4.928, 3.094, 9.552], [1.327, 4.495, 2.643], [3.341, 0.9, 8.707], [1.148, 0.143, 0.405], [8.654, 11.128, 5.883], [3.534, 5.765, 3.575], [9.007, 8.796, 4.027], [8.711, 6.29, 3.873], [7.034, 0.598, 7.944], [0.953, 6.075, 11.617], [0.906, 9.24, 10.275], [5.861, 7.878, 4.511], [3.215, 2.424, 2.719], [2.987, 3.581, 7.427], [5.606, 6.621, 1.332], [3.358, 8.964, 0.213], [9.432, 2.131, 9.67], [1.034, 10.049, 2.123], [9.521, 1.708, 0.812], [6.876, 3.663, 6.728], [9.457, 2.271, 6.847], [11.203, 8.156, 5.044], [10.229, 7.764, 10.989], [10.584, 7.459, 2.126], [6.304, 3.456, 1.736], [11.657, 2.953, 4.554], [1.177, 0.732, 3.978], [6.503, 10.039, 3.269], [2.194, 3.62, 4.942], [10.195, 9.542, 9.188], [3.624, 8.791, 5.791], [5.531, 0.952, 2.489], [2.247, 5.863, 9.043], [9.066, 8.468, 6.924]], "Ta": [[1.669, 5.737, 4.019], [3.74, 4.439, 9.066], [4.718, 2.397, 1.584], [0.129, 10.07, 8.556], [9.756, 9.642, 5.636], [1.368, 2.536, 3.313], [9.183, 9.531, 10.977]], "W": [[0.711, 4.804, 10.387], [4.873, 9.401, 4.728], [8.603, 3.754, 6.281], [8.757, 2.531, 11.304], [10.335, 7.027, 3.808]]}}, "structure_relaxed_by_dft": {"cubic_cell_side_angstrom": 11.713, "positions_angstrom": {"Bi": [[6.726, 9.561, 8.004], [6.347, 6.221, 8.247], [6.522, 0.776, 5.721], [2.87, 10.782, 1.186], [6.724, 3.661, 11.009], [1.526, 1.095, 10.257], [4.183, 3.929, 5.774], [11.017, 11.638, 1.631], [2.276, 7.349, 7.334], [9.985, 7.123, 8.518], [7.124, 7.709, 2.886], [4.984, 0.431, 9.958], [3.778, 5.795, 1.387], [5.569, 8.534, 11.467], [6.926, 11.206, 1.772], [10.17, 3.221, 2.77], [1.07, 9.466, 4.154], [2.892, 9.099, 9.865], [10.834, 0.798, 5.18], [2.812, 0.403, 6.707], [11.597, 8.249, 0.439], [8.653, 0.747, 8.555], [0.737, 3.626, 6.746]], "O": [[1.733, 5.931, 5.883], [0.314, 2.011, 2.013], [10.793, 10.556, 4.169], [0.185, 7.865, 7.845], [11.273, 5.525, 4.268], [11.427, 5.352, 9.237], [10.986, 10.326, 6.75], [3.574, 9.771, 3.36], [7.451, 8.21, 9.663], [5.372, 10.625, 0.456], [9.677, 1.252, 3.318], [9.048, 4.332, 11.249], [5.085, 10.063, 9.305], [8.136, 2.345, 9.897], [4.969, 5.753, 10.009], [10.11, 9.958, 0.298], [1.906, 9.982, 7.913], [2.995, 11.096, 10.593], [1.012, 1.535, 6.908], [5.04, 4.056, 1.303], [7.562, 8.95, 0.618], [5.368, 10.514, 5.746], [11.713, 11.644, 9.242], [1.322, 7.395, 3.24], [9.684, 4.836, 6.741], [2.489, 3.807, 10.496], [8.066, 10.913, 10.08], [4.515, 5.368, 7.525], [5.438, 7.92, 7.556], [8.431, 3.572, 4.139], [3.734, 1.448, 0.213], [0.01, 3.589, 11.181], [4.512, 1.797, 6.034], [5.128, 3.099, 9.551], [1.253, 4.354, 2.66], [3.317, 0.963, 8.654], [0.99, 11.711, 0.292], [8.397, 11.032, 5.854], [3.516, 5.655, 3.5], [8.849, 8.648, 4.021], [8.609, 6.107, 4.547], [6.579, 0.515, 7.858], [1.047, 6.19, 0.023], [0.744, 9.09, 10.255], [5.607, 7.641, 4.493], [3.308, 2.366, 2.855], [2.845, 3.629, 7.584], [5.41, 7.121, 1.47], [3.169, 8.787, 0.327], [10.541, 2.539, 8.996], [0.856, 9.936, 2.106], [9.979, 1.541, 0.088], [6.754, 4.751, 6.29], [8.268, 2.392, 6.599], [11.077, 8.108, 5.058], [9.918, 7.583, 10.838], [10.097, 7.085, 2.234], [6.448, 1.951, 0.505], [11.435, 2.93, 4.535], [1.24, 0.72, 4.26], [6.267, 9.691, 3.167], [2.099, 3.605, 5.002], [9.957, 9.352, 9.073], [3.317, 8.614, 5.649], [5.531, 0.824, 2.731], [2.268, 5.871, 9.209], [8.85, 8.327, 6.833]], "Ta": [[1.635, 5.707, 3.943], [3.82, 4.416, 9.157], [4.766, 2.14, 1.556], [0.037, 9.953, 8.488], [9.525, 9.561, 5.586], [1.502, 2.44, 3.408], [8.801, 9.259, 10.784]], "W": [[1.002, 5.029, 10.418], [4.685, 9.2, 4.642], [8.353, 4.06, 5.871], [9.992, 2.911, 10.664], [10.115, 6.896, 3.995]]}}, "run_times": ["melt and quench on the learned potential PET-MAD-S 1.6, 6 runs (99 to 102 atoms): 8,668 to 11,839 s each on 4 vCPUs (AMD EPYC, Intel Xeon).", "r²SCAN response to a field in our DFT code, 8 runs (99 to 102 atoms): 39 to 61 s each on one H100.", "r²SCAN+rVV10 relaxation in our DFT code, 4 runs (99 to 102 atoms): 101 to 259 s each on 8 vCPUs (AMD EPYC, Intel Xeon).", "r²SCAN+rVV10 force constants in our DFT code, along moves proposed by the learned potential PET-MAD-S 1.6, 4 runs (99 to 102 atoms): 224 to 582 s each on 8 vCPUs (AMD EPYC, Intel Xeon)."]}